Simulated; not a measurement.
{"formula": "CoPd12Cu6", "space_group": "R-3", "property": "electric field gradients and quadrupole couplings", "method": {"name": "r²SCAN", "program": "our DFT code", "known_error": "In our tests on 74 crystals, none a known magnet or with a U, 83 quadrupole couplings lay typically 10% from the measured ones, but small ones can be far off, and in four salts with nearly degenerate d orbitals Fe's Mössbauer splittings were mostly 1.6 to 3 times too large."}, "notes": ["The gradients are for atoms at rest. Vzz is the tensor's principal value of largest size. A coupling is the size of eQVzz/h, for the isotope's tabulated quadrupole moment Q (Stone, IAEA, INDC(NDS)-0833, 2021). A site's number counts its element's sites in the structure's order.", "The remaining notes are on the crystal's structure and ground state.", "r²SCAN puts the magnetic metals Cr, Fe and Co too low in energy beside many of their compounds, so one that has been made can seem unstable, most of all where that element is among its competing phases.", "r²SCAN can give a metal moments that are too large, or that the real one lacks, and can choose the wrong order."], "caution": "Some of these results are doubtful; see the notes after them.", "values": {"sites": {"Co": {"Vzz_1e21_V_per_m2": -1.13, "asymmetry": 0.87, "isotope": "59Co", "quadrupole_coupling_size_MHz": 11.5, "highest_NQR_line_MHz": 2.25}, "Pd1": {"Vzz_1e21_V_per_m2": -1.41, "asymmetry": 0.99, "isotope": "105Pd", "quadrupole_coupling_size_MHz": 22.5, "highest_NQR_line_MHz": 5.95}, "Pd2": {"Vzz_1e21_V_per_m2": 1.15, "asymmetry": 0.82, "isotope": "105Pd", "quadrupole_coupling_size_MHz": 18.3, "highest_NQR_line_MHz": 4.99}, "Cu": {"Vzz_1e21_V_per_m2": -0.6, "asymmetry": 1.0, "isotope": "63Cu", "quadrupole_coupling_size_MHz": 3.19, "highest_NQR_line_MHz": 1.84}}}, "structure": {"cell": {"a": 11.731, "c": 6.601}, "sites": [["Co", "3a", 0, 0, 0], ["Pd", "18f", 0.0148, 0.1414, 0.6662], ["Pd", "18f", 0.0687, 0.5609, 0.6706], ["Cu", "18f", 0.0344, 0.281, 0.3313]], "relaxed_in": "r²SCAN", "starting_structure": "a calculated one from the Alexandria database"}, "ground_state": {"method": "r²SCAN", "program": "our DFT code", "energy_above_hull_meV_per_atom": 28, "magnetic_order": "antiferromagnetic", "kind_of_order_is_decided_in_this_method": false}, "notes_on_the_results": {"notes": ["At Cu, a coarser mesh of k-points changes the gradient by 11%.", "By Löwdin's projections, Cu's d orbitals hold 9.78 electrons, and dxy + dx²−y² − (dxz + dyz)/2 − dz² is 0.00, with z along the axis of Vzz. These counts move charge from anions to cations, so they compare only between sites with like neighbours, and to about 0.03 electron. A positive imbalance makes Vzz more positive, but uneven p orbitals, which aren't counted, often outweigh it.", "The gradient at Pd1 and Pd2 is what is left of large parts that cancel. In our repeats of gradients over 0.3 × 10²¹ V/m² that passed our other checks, our DFT code's and VASP's sizes differed by over a quarter at 3 of 36 sites of Pd and 12 of 55 of Pt.", "At Co, Pd1 and Pd2, a coarser mesh of k-points may change the gradient by up to a quarter, or by 0.04 × 10²¹ V/m² where it is small.", "The gradients are those of the magnetic state, whose order, uneven filling of the orbitals or slight distortion can give a site a gradient or an asymmetry that the structure's symmetry forbids. Where it makes a site's atoms differ, the largest is given. Vzz runs from ±0.57 to 0.60 at Cu, from −1.41 to +1.23 at Pd1 and from −0.99 to +1.15 at Pd2. An NQR line leaves out the hyperfine field of that order, which would split it.", "Where the asymmetry is near 1, Vzz's sign and axis say little.", "The remaining notes are on the crystal's structure and ground state.", "The magnetic order is undecided, since the lowest states are too close to rank with confidence."]}, "run_times": {"this_property": ["Our DFT code, r²SCAN single point with electric field gradients (38 atoms, 224 k-points, spin-polarised): 38 min on 32 vCPUs (Intel Xeon).", "Our DFT code, r²SCAN single point with electric field gradients (38 atoms, 100 k-points, spin-polarised): 53 min on 16 vCPUs (Intel Xeon).", "Our DFT code, r²SCAN single point with electric field gradients, with its SCF unconverged (38 atoms, 100 k-points, spin-polarised): 39 min on 16 vCPUs (Intel Xeon).", "Our DFT code, r²SCAN single point (38 atoms, 216 k-points, spin-polarised): 50 min on 32 vCPUs (Intel Xeon).", "Together these used 72 vCPU-hours."]}}